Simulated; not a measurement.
{"formula": "Sr2FeTeO6", "space_group": "P-1", "property": "band gap and magnetic moments under pressure", "method": {"name": "r²SCAN+U (U = 2.5 eV on Fe), from cells of slightly less and more volume with the shape and atoms relaxed, at 0 K", "program": "dft", "known_error": "In our tests of r²SCAN on nine mostly stiff crystals without moments, the gap's dE/d ln V was on average 1.0 eV from the measured one and its dE/dP 7 meV per GPa, though a soft crystal's error per GPa can be many times that, and those tests say nothing of a magnet's slopes."}, "notes": ["The slopes leave out spin–orbit coupling, which can change them.", "The remaining notes are on the crystal's structure and ground state.", "In our tests on oxides, the gap in r²SCAN with a U missed measured ones by 0.5 eV on average, and was about as often too wide as too narrow.", "r²SCAN+U can choose the wrong magnetic order, or give one to a crystal that really has none.", "With a U, an order of the d orbitals can distort a crystal far more than it really does."], "caution": "Some of these results are doubtful; see the notes after them.", "values": {"gap_slope_with_pressure_meV_per_GPa": 8.3, "gap_slope_with_log_volume_eV": -1.12, "least_direct_gap_slope_with_log_volume_eV": null, "log_moment_slope_with_log_volume": 0.05, "hydrostatic_bulk_modulus_GPa": 134}, "structure": {"cell": {"a": 5.616, "b": 5.631, "c": 5.638, "alpha": 91.07, "beta": 119.08, "gamma": 119.17}, "sites": [["Sr", "2i", 0.4926, 0.2453, 0.7454], ["Fe", "1a", 0, 0, 0], ["Te", "1g", 0, 0.5, 0.5], ["O", "2i", 0.0039, 0.2304, 0.2858], ["O", "2i", 0.0746, 0.3272, 0.7965], ["O", "2i", 0.47, 0.7722, 0.6949]], "relaxed_in": "r²SCAN+U (U = 2.5 eV on Fe)", "starting_structure": "a calculated one from the Alexandria database"}, "ground_state": {"method": "r²SCAN+U", "program": "dft", "energy_above_hull_meV_per_atom": 18, "band_gap_eV": 1.43, "band_gap_with_spin_orbit_eV": 1.44, "magnetic_order": "antiferromagnetic"}, "notes_on_the_results": {"notes": ["With 2% less and more volume (steps of 0.02 in ln V), and the shape and atoms relaxed, in the same magnetic order, the pressure changes by +2.81 and −2.53 GPa, which is a bulk modulus of 134 GPa. Each 1% of volume changes a by 0.34%, b by 0.29% and c by 0.30%, and the angles too.", "The r²SCAN+U gap changes by +26 meV when squeezed and by −19 meV when stretched, so dE/d ln V is −1.12 eV and dE/dP is 8.3 meV per GPa.", "The least direct gap changes by +34 meV when squeezed and by −25 meV when stretched. Those make no single slope. The squeezed side alone gives a dE/d ln V of −1.70 eV and the stretched side −1.25, and neither counts as a result.", "The integral of the spin density's size, which is 0.40 μB per atom, changes by −0.11% when squeezed and by +0.10% when stretched, so d ln m/d ln V is 0.05.", "The remaining notes are on the crystal's structure and ground state.", "The crystal's relaxation began in space group C2/m with 10 atoms in the primitive cell, and didn't keep that symmetry."]}, "run_times": {"this_property": ["r²SCAN+U relaxation in a fixed cell, 11 runs (20 atoms, 150 k-points, spin-polarised): from 35 s (1 step) to 1.7 min (5 steps) on 16 vCPUs (AMD EPYC), summing to 12 min.", "r²SCAN+U single point with band energies, 3 runs (20 atoms, 150 k-points, bands at 83 k-points, spin-polarised): 38 to 41 s each on 16 vCPUs (AMD EPYC), summing to 2.0 min.", "Together these used 3.7 vCPU-hours."]}}